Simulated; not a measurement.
{"formula": "Na3Cr(CO3)(PO4)", "space_group": "P2_1/m", "property": "magnetic ground state among collinear orders", "method": {"name": "r²SCAN+U (U = 1 eV on Cr)", "program": "dft", "known_error": "On oxides and halides with a U in our tests, it told rightly whether a magnet has a net moment or is an antiferromagnet in 158 of 184, missed measured ordered moments by 0.3 μB on average, and gave an order to 10 of 11 that really have none. Its competing phases and elements may have used any of our builds. Put on one zero, their energies agreed within 0.13 meV per atom in nine of ten, but about one magnetic run in fifty ended in another state."}, "notes": ["The moments are spins alone, and a site's is that within a sphere whose radius is about 0.4 of its atom's shortest bond.", "In our tests on oxides, the gap in r²SCAN with a U missed measured ones by 0.5 eV on average, and was about as often too wide as too narrow."], "caution": "Some of these results are doubtful; see the notes after them.", "structure": {"cell": {"a": 5.183, "b": 6.545, "c": 9.072, "beta": 91.12}, "sites": [["Na", "2e", 0.2164, 0.25, 0.09], ["Na", "4f", 0.248, 0.499, 0.7399], ["Cr", "2e", 0.7687, 0.25, 0.6443], ["C", "2e", 0.7168, 0.25, 0.9465], ["P", "2e", 0.316, 0.25, 0.4179], ["O", "2e", 0.1939, 0.25, 0.5691], ["O", "2e", 0.4881, 0.25, 0.8913], ["O", "2e", 0.6151, 0.25, 0.4359], ["O", "2e", 0.7572, 0.25, 0.0866], ["O", "2e", 0.9147, 0.25, 0.8601], ["O", "4f", 0.2361, 0.0621, 0.3236]], "relaxed_in": "r²SCAN+U (U = 1 eV on Cr)", "starting_structure": "a calculated one from the Materials Project"}, "values": {"magnetic_order": "antiferromagnetic", "kind_of_order_is_decided_in_this_method": true, "net_moment_μB_per_formula_unit": 0.0, "site_moments_μB": {"Cr": [3.13, -3.13]}, "list_of_orders": [{"order": "the ground state's order (spins opposed in half of the Cr–Cr pairs at 4.85 Å, half at 5.00 Å, all at 5.18 Å and half at 7.58 Å)", "energy_meV_per_magnetic_atom": -3.1}, {"order": "spins opposed in all of the Cr–Cr pairs at 4.85 Å, none at 5.00 Å, all at 5.18 Å and all at 7.58 Å", "energy_meV_per_magnetic_atom": -2.9}, {"order": "spins opposed in all of the Cr–Cr pairs at 4.85 Å, none at 5.00 Å, all at 5.18 Å and none at 7.58 Å", "energy_meV_per_magnetic_atom": -2.9}, {"order": "spins opposed in none of the Cr–Cr pairs at 4.85 Å, all at 5.00 Å, all at 5.18 Å and all at 7.58 Å", "energy_meV_per_magnetic_atom": -2.9}, {"order": "parallel spins", "energy_meV_per_magnetic_atom": 0}]}, "ground_state": {"method": "r²SCAN+U", "program": "dft", "energy_above_hull_meV_per_atom": 56}, "notes_on_the_results": {"notes": ["By their coarse meshes of k-points, the list's energies can be several meV off.", "Learned potentials relaxed some other structures of this formula and put them higher, and DFT didn't calculate them, so one may still be lower.", "Spins are opposed in half of the Cr–Cr pairs at 4.85 Å and in half at 5.00 Å. The spins form alternating (110) layers, 4.1 Å apart.", "This is the lowest state found from ten collinear starts. The list's distances and energies, per Cr, are from rougher runs with fewer k-points, on the structure relaxed from parallel spins. With the full k-points, and relaxed only where that promised a gain, this state lies 3.1 meV per Cr below parallel spins. Relaxing this order promised next to no gain, so its structure is the one to which the parallel start relaxed. The list leaves out further states, from −2.9 up.", "The electrons with a U may settle in several states, and this is the lowest that a search found in this cell."]}}